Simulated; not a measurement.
{"formula": "ZrCuZn2", "space_group": "Cmcm", "property": "optical response and colour of a metal", "method": {"name": "r²SCAN", "program": "dft", "known_error": "In our tests on 21 metals, its reflectance near 633 nm missed the measured one by 4 percentage points in the median, but by 19 to 28 in copper, TiN and AuAl₂, and in an earlier test by 38 in VN."}, "notes": ["The spectrum is that of independent particles, without local fields or spin–orbit coupling. The free electrons' damping isn't calculated, but taken as 0.1 eV. The transitions between bands are smeared by 0.1 eV, and their lifetimes, which would smooth peaks and dips, are left out.", "A reflectance is a flat surface's at normal incidence, and the colour is that of its mirror reflection in daylight. They and ε are means over polarisations. The film is free-standing and has that mean ε, and the sunlight is AM1.5G. The sphere is far smaller than the wavelength, and a value for a range is a mean over photon energy.", "r²SCAN puts the filled d bands of Cu too high, so any transitions from them begin too low, in a true metal by some tenths of an eV.", "The lowest plasmon is taken as the first energy at which ε₁ rises through zero with an ε₂ under 2, or under 5 if that zero is sharp. The strongest peak of energy loss can lie far higher. Over 8 eV ε₁ often grazes zero, so the plasmon can be many eV wide, and another zero could have counted. Its energy hasn't been tested against measurement."], "values": {"unscreened_plasma_energy_of_free_electrons_eV": 4.07, "least_unscreened_plasma_energy_over_polarisations_eV": 3.51, "polarisation_of_plasmon_and_onset": "along b", "lowest_plasmon_eV": 14.8, "interband_onset_eV": null, "reflectance_percent": {"450 nm": 56, "550 nm": 58, "633 nm": 55, "650 nm": 55}, "permittivity_at_633_nm": {"ε1": 0.59, "ε2": 23}, "interband_ε2": {"0.5 eV": 43, "0.75 eV": 34, "1 eV": 34, "1.25 eV": 32, "1.5 eV": 27, "2 eV": 23, "3 eV": 11, "5 eV": 10}, "colour_CIELAB": {"L*": 80, "a*": -2, "b*": 1, "C*": 2}, "sunlight_absorbed_by_an_opaque_piece_percent": 41, "daylight_through_a_10_nm_film_percent": 20, "width_of_hyperbolic_range_eV": 0.0, "absorption_of_a_small_sphere_in_water_um2_per_um3": {"400 to 700 nm": 15, "700 to 1350 nm": 4.9}, "mean_interband_ε2_from_800_to_2500_nm": 33}, "structure": {"cell": {"a": 4.133, "b": 9.41, "c": 6.333}, "sites": [["Zr", "4c", 0, 0.0818, 0.25], ["Cu", "4c", 0, 0.793, 0.25], ["Zn", "8f", 0, 0.3711, 0.0536]], "relaxed_in": "r²SCAN", "starting_structure": "a calculated one from the Alexandria database"}, "ground_state": {"method": "r²SCAN", "program": "dft", "energy_above_hull_meV_per_atom": 22, "magnetic_order": "none"}, "notes_on_the_results": {"notes": ["The free electrons' plasma energy is 4.07 eV (4.2 along a, 4.5 along b and 3.5 along c). The plasmon is given for light polarised along b, where the crystal conducts best. That polarisation's ε₁ first rises through zero at 0.85 eV, but with an ε₂ of 37 that is too damped to count as a plasmon. The lowest zero that is sharp, or has little loss, is the plasmon at 14.80 eV.", "Up to 8 eV, the mean ε₂ of the transitions between bands has a local peak of 11 at 5.5 eV. For light polarised along b, the ε₂ of the transitions between bands is already over 1 at 0.3 eV, the lowest energy that is looked at, so no onset is given. A clear window, in which it stays under 1 just above the plasmon, is looked for only where the plasmon lies under 5 eV.", "At 633 nm, by axis, ε is −1.7 + 14i along a, −3.6 + 36i along b and 7.0 + 20i along c. Depending on the polarisation, it reflects 51% along a, 64% along b and 49% along c, a contrast of 15 points.", "Between 0.5 and 5 eV, a small sphere of it in water absorbs with its most prominent peak at 4.03 eV, where its cross-section for each volume is 50 μm² per μm³ and ε is −1.2 + 5.2i for the polarisation that absorbs most. The sphere's plasmon needs ε₁ near −3.5 and a small ε₂.", "From 2.58 eV to 4.18 eV, ε₁ is negative for one polarisation and positive for another, and that is the widest of several such stretches. But to count as hyperbolic it has to be larger in size than ε₂ in both, and no such range is 0.05 eV wide. Within that stretch it comes nearest at 3.78 eV, where ε is 3.1 + 8.9i along a, −1.8 + 5.7i along b and −3.1 + 9.0i along c."]}, "run_times": {"this_property": ["r²SCAN single point with independent-particle optics (8 atoms, 540 k-points, 270-point k-mesh for the optics, 104 bands, k·p interpolation between the k-points): 88 s on 4 vCPUs (AMD EPYC)."]}}